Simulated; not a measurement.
{"material": "amorphous SiO₂/largely crystalline HfO₂ with an oxide layer of Th", "family": "dipole layers between amorphous silica and largely crystalline hafnia", "design": {"dopant": "Th", "codopant": null, "share": 50}, "added_cations_1e14_per_cm2": {"Th": 7.26}, "method": "Learned potentials made this structure. NEP89 quenched the two films, and PET-MAD relaxed them, and then, with every mass set to 25 u, melted the middle of the stack at 5000 K, held it at 3200 K for 4.5 ps, cooled it to 1400 K in 9 ps and then to 100 K, and relaxed it. r²SCAN at 500 eV (PAW, Γ point, dipole correction) then relaxed it for up to 12 steps, towards 0.12 eV/Å. Atoms tagged 0 stayed where the potentials put them, and those tagged 2 moved as one body. The undoped stacks' and crystalline oxides' values were calculated beforehand in the DFT code, with the same PAW files. A threshold shift is the vacuum step of a blank, which is the same stack with a layer of HfO₂, less this stack's.", "check_against_measurements": "This method missed its check: for six elements, differences between mean shifts were 0.32 V off, where 0.25 was allowed and predicting no change gives 0.44. That supports a large change's direction, and not its size. The other quantities are unchecked. No measured shift was compared for Th.", "limits": "There is no silicon channel, gate metal or fixed charge, and the layer was put at the interface by hand. The potentials have no explicit long-range electrostatics. PET-MAD's energies favour large dipoles more than r²SCAN's do, so it probably exaggerates differences between layers. The slab's free faces can set its gap. The melt's height is fixed by an assumed volume for each oxide, which the added thickness mostly repeats.", "note": "This is one small glass. Its step scatters from glass to glass by 0.6 to 1.2 V, depending on the layer, so only the mean of many is a prediction. A state's shares are as the DFT code divides it among the atoms, and another division would give other shares.", "zero_of_the_shifts": "The blank only adds HfO₂ to HfO₂, which should shift nothing, yet its vacuum step lies 0.26 ± 0.05 V from that of the stack with no layer, for an unknown cause. So the zero of these shifts is unsure by about that much, and those from the blank were mostly more negative than the measured ones.", "threshold_shift_of_all_cells_V": {"mean": -0.469, "standard_error": 0.066, "cells": 127, "mean_from_the_stack_with_no_layer": -0.197}, "r2SCAN": {"vacuum_step_hafnia_less_silica_eV": -2.044, "slab_gap_eV": 3.813, "highest_filled_state_shares": {"O": 0.95, "Si": 0.03, "Hf": 0.0, "Th": 0.02}, "lowest_empty_state_shares": {"O": 0.39, "Si": 0.0, "Hf": 0.61, "Th": 0.0}, "threshold_shift_V": 0.662, "largest_force_left_eV_per_angstrom": 0.258, "dopants": {"Th": {"effective_coordination_number": 5.98, "oxygen_bond_angstrom": 2.341, "share_of_its_oxygens_on_Si": 0.4, "share_of_its_oxygens_on_Hf": 0.47}}, "Si_O_Si_bridges": 42, "oxygens_on_one_Si": 12, "O_O_bonds": 0}, "structure_from_the_learned_potentials": {"cell_angstrom": [10.5, 10.5, 30.0], "elements": "O O O O O O O O Si O Si O O O Si O Si O O Si O Si O O Si Si Si O O O Si O O O Si O Si O O O Si O O O O O O O O Si Si Si Si O Si O O O O Si O O Si O Si O Si O O O Si Si Hf O O Hf Hf O O O O Hf O O O O O Hf O Hf O O O O Hf O O Hf O Hf O Hf O O O O O O Hf O O O O Hf Hf Hf O Hf O O Hf O O O Hf O Hf O O O Hf Hf O O Hf O Hf O O O Hf O Hf O O O Th O O O Th O O Th O O O O Th Th O O O Th Th Th O O", "tags": "001010101101101100101000000111100101010101101000101000101111001110101011212122221212212111121121211212122211222212112122112122122122112111121211111111111111111111111111", "positions_angstrom": [[5.346, 7.885, 5.596], [6.791, 5.822, 5.997], [6.436, 10.351, 10.583], [0.037, 2.566, 6.812], [9.174, 9.778, 15.219], [3.437, 4.273, 8.231], [8.792, 5.052, 12.583], [1.665, 0.792, 5.844], [2.177, 8.364, 13.697], [6.885, 4.708, 14.432], [1.586, 2.216, 6.606], [6.966, 4.671, 9.684], [0.274, 9.191, 10.753], [2.336, 8.826, 7.343], [7.426, 0.755, 9.663], [1.856, 3.244, 10.179], [7.77, 0.373, 6.445], [4.191, 5.452, 5.973], [5.439, 3.933, 11.717], [1.474, 7.513, 7.819], [6.988, 2.22, 10.137], [8.383, 5.905, 6.266], [7.542, 0.557, 8.041], [5.347, 9.317, 7.793], [9.937, 8.491, 6.056], [5.214, 8.133, 8.907], [2.143, 9.734, 5.982], [3.5, 8.958, 14.382], [8.089, 7.1, 14.064], [4.355, 8.676, 10.188], [10.051, 0.074, 11.195], [5.153, 6.782, 7.992], [8.458, 3.424, 8.132], [5.071, 2.92, 14.993], [2.932, 2.97, 9.046], [6.421, 4.262, 16.985], [5.375, 6.476, 6.395], [8.953, 0.46, 10.117], [8.534, 5.994, 7.892], [2.242, 8.121, 12.09], [9.028, 3.075, 6.634], [7.656, 2.412, 15.582], [9.684, 4.874, 10.08], [8.937, 9.77, 6.146], [0.236, 6.625, 11.628], [9.098, 7.178, 5.52], [3.725, 9.862, 5.541], [1.899, 6.135, 7.039], [0.596, 1.294, 11.359], [8.52, 4.809, 9.002], [5.857, 8.893, 10.983], [2.922, 4.879, 6.8], [5.168, 9.394, 6.164], [10.449, 7.977, 7.511], [10.133, 10.493, 14.081], [0.84, 8.941, 5.277], [6.569, 7.924, 9.845], [2.625, 2.466, 12.605], [9.383, 10.351, 12.659], [1.388, 2.671, 11.628], [6.382, 10.398, 5.731], [2.355, 1.893, 7.993], [1.118, 7.824, 10.933], [4.489, 2.733, 9.66], [6.462, 3.497, 15.532], [8.192, 1.866, 5.937], [5.93, 3.449, 10.246], [2.261, 3.598, 6.009], [1.627, 7.346, 9.454], [8.988, 4.465, 5.782], [10.087, 5.138, 11.618], [8.25, 5.489, 14.021], [4.027, 2.495, 24.297], [9.355, 0.923, 20.539], [2.738, 4.248, 24.667], [8.314, 5.819, 20.686], [1.361, 4.247, 23.198], [0.239, 9.498, 22.901], [8.019, 5.99, 22.707], [8.013, 9.492, 22.706], [4.29, 2.554, 19.045], [4.024, 9.495, 24.298], [1.61, 4.376, 17.46], [5.492, 5.996, 22.9], [5.178, 7.745, 24.719], [6.841, 4.234, 21.054], [2.765, 9.496, 22.715], [5.581, 4.136, 19.265], [1.917, 6.161, 19.032], [8.206, 5.439, 17.211], [9.531, 4.104, 17.881], [7.983, 7.744, 24.659], [4.374, 9.708, 18.814], [4.478, 5.742, 18.63], [1.36, 7.748, 23.199], [1.348, 7.779, 16.941], [2.732, 0.746, 24.669], [3.034, 9.477, 20.561], [1.693, 7.826, 21.0], [4.029, 5.995, 24.295], [2.281, 1.179, 16.518], [6.612, 4.247, 23.192], [4.092, 0.769, 20.836], [10.424, 7.748, 24.723], [5.18, 4.246, 24.72], [2.735, 7.748, 24.671], [9.782, 9.176, 19.524], [1.67, 4.304, 21.022], [9.272, 9.495, 24.29], [2.769, 5.999, 22.714], [0.242, 2.498, 22.901], [5.488, 9.498, 22.902], [7.195, 5.7, 19.015], [9.274, 2.496, 24.291], [5.504, 0.866, 19.354], [0.384, 0.587, 19.241], [5.175, 0.747, 24.722], [2.884, 2.51, 20.584], [7.982, 0.748, 24.655], [10.422, 0.746, 24.719], [0.611, 7.762, 18.883], [7.076, 9.854, 18.855], [7.985, 4.249, 24.668], [10.041, 6.31, 19.922], [6.605, 0.747, 23.19], [8.016, 2.504, 22.707], [8.157, 9.622, 20.565], [0.244, 5.998, 22.906], [10.426, 4.245, 24.721], [1.609, 0.691, 21.05], [1.359, 0.747, 23.197], [9.274, 5.994, 24.293], [9.528, 7.03, 17.517], [6.937, 2.465, 19.086], [6.608, 7.747, 23.189], [7.343, 7.736, 20.863], [3.154, 6.069, 20.609], [4.283, 7.748, 20.536], [1.277, 2.464, 19.216], [2.767, 2.493, 22.716], [0.54, 4.488, 19.233], [5.489, 2.498, 22.902], [8.155, 2.505, 20.66], [9.845, 1.03, 17.584], [0.879, 9.375, 14.069], [1.629, 7.008, 14.458], [5.802, 7.754, 14.626], [6.83, 0.723, 21.069], [9.418, 4.005, 20.59], [0.036, 1.472, 14.463], [0.805, 2.763, 16.135], [4.326, 7.887, 16.771], [4.193, 4.306, 20.788], [3.877, 10.23, 16.46], [6.978, 7.091, 16.671], [4.327, 5.995, 14.632], [6.085, 9.756, 15.554], [5.868, 8.514, 12.512], [10.114, 7.62, 15.448], [2.868, 5.993, 16.424], [0.528, 3.95, 12.182], [2.272, 4.151, 15.017], [1.757, 9.581, 18.938], [3.987, 4.026, 13.411], [7.695, 0.519, 16.67], [5.735, 7.701, 18.541], [5.549, 1.007, 17.302], [9.273, 5.281, 15.314]]}, "structure_after_r2SCAN": {"cell_angstrom": [10.5, 10.5, 30.0], "elements": "O O O O O O O O Si O Si O O O Si O Si O O Si O Si O O Si Si Si O O O Si O O O Si O Si O O O Si O O O O O O O O Si Si Si Si O Si O O O O Si O O Si O Si O Si O O O Si Si Hf O O Hf Hf O O O O Hf O O O O O Hf O Hf O O O O Hf O O Hf O Hf O Hf O O O O O O Hf O O O O Hf Hf Hf O Hf O O Hf O O O Hf O Hf O O O Hf Hf O O Hf O Hf O O O Hf O Hf O O O Th O O O Th O O Th O O O O Th Th O O O Th Th Th O O", "tags": "001010101101101100101000000111100101010101101000101000101111001110101011212122221212212111121121211212122211222212112122112122122122112111121211111111111111111111111111", "positions_angstrom": [[5.346, 7.885, 5.596], [6.791, 5.822, 5.997], [6.618, 10.334, 10.608], [0.037, 2.566, 6.812], [9.325, 9.836, 15.172], [3.437, 4.273, 8.231], [8.839, 5.066, 12.578], [1.665, 0.792, 5.844], [2.283, 8.46, 13.603], [6.86, 4.763, 14.341], [1.586, 2.216, 6.606], [6.968, 4.678, 9.665], [0.282, 9.194, 10.726], [2.336, 8.826, 7.343], [7.516, 0.794, 9.655], [1.895, 3.256, 10.207], [7.77, 0.373, 6.445], [4.191, 5.452, 5.973], [5.464, 3.965, 11.691], [1.474, 7.513, 7.819], [6.994, 2.228, 10.134], [8.383, 5.905, 6.266], [7.542, 0.557, 8.041], [5.347, 9.317, 7.793], [9.937, 8.491, 6.056], [5.214, 8.133, 8.907], [2.143, 9.734, 5.982], [3.597, 9.127, 14.24], [8.147, 7.138, 13.995], [4.428, 8.729, 10.204], [10.134, 0.12, 11.158], [5.153, 6.782, 7.992], [8.458, 3.424, 8.132], [5.221, 2.877, 14.956], [2.932, 2.97, 9.046], [6.469, 4.42, 16.909], [5.375, 6.476, 6.395], [9.079, 0.605, 10.071], [8.534, 5.994, 7.892], [2.315, 8.153, 12.007], [9.028, 3.075, 6.634], [7.843, 2.596, 15.557], [9.7, 4.878, 10.065], [8.937, 9.77, 6.146], [0.293, 6.622, 11.625], [9.098, 7.178, 5.52], [3.725, 9.862, 5.541], [1.899, 6.135, 7.039], [0.764, 1.259, 11.399], [8.52, 4.809, 9.002], [5.963, 8.9, 10.934], [2.922, 4.879, 6.8], [5.168, 9.394, 6.164], [10.449, 7.977, 7.511], [10.243, 10.564, 14.005], [0.84, 8.941, 5.277], [6.61, 7.92, 9.78], [2.676, 2.605, 12.697], [9.429, 10.426, 12.617], [1.462, 2.693, 11.669], [6.382, 10.398, 5.731], [2.355, 1.893, 7.993], [1.144, 7.837, 10.907], [4.5, 2.734, 9.644], [6.559, 3.567, 15.505], [8.192, 1.866, 5.937], [5.936, 3.453, 10.223], [2.261, 3.598, 6.009], [1.653, 7.337, 9.442], [8.988, 4.465, 5.782], [10.118, 5.144, 11.594], [8.256, 5.523, 13.99], [4.234, 2.826, 24.109], [9.533, 1.285, 20.31], [2.944, 4.579, 24.479], [8.425, 6.143, 20.512], [1.568, 4.578, 23.009], [0.446, 9.828, 22.713], [8.226, 6.321, 22.519], [8.22, 9.823, 22.518], [4.378, 2.85, 18.848], [4.23, 9.826, 24.11], [0.906, 4.92, 17.141], [5.699, 6.327, 22.712], [5.384, 8.076, 24.53], [7.02, 4.54, 20.866], [2.972, 9.826, 22.527], [5.704, 4.419, 19.113], [2.008, 6.358, 18.852], [8.224, 5.653, 17.195], [9.082, 4.352, 18.542], [8.19, 8.075, 24.471], [4.501, 10.03, 18.664], [4.503, 5.997, 18.479], [1.567, 8.079, 23.011], [1.392, 8.011, 16.828], [2.939, 1.076, 24.481], [3.207, 9.79, 20.366], [1.853, 8.124, 20.8], [4.236, 6.326, 24.107], [2.372, 1.318, 16.571], [6.819, 4.578, 23.004], [4.257, 1.092, 20.69], [10.631, 8.079, 24.534], [5.386, 4.577, 24.532], [2.942, 8.079, 24.483], [9.913, 9.531, 19.262], [1.858, 4.629, 20.847], [9.479, 9.826, 24.102], [2.976, 6.33, 22.526], [0.448, 2.828, 22.713], [5.695, 9.828, 22.714], [7.127, 6.109, 18.928], [9.48, 2.827, 24.103], [5.664, 1.19, 19.211], [0.564, 0.893, 19.046], [5.382, 1.077, 24.534], [3.033, 2.823, 20.393], [8.189, 1.079, 24.467], [10.629, 1.077, 24.531], [0.741, 8.061, 18.761], [7.214, 10.12, 18.7], [8.192, 4.58, 24.48], [10.163, 6.695, 19.838], [6.812, 1.078, 23.002], [8.222, 2.835, 22.519], [8.329, 9.977, 20.392], [0.451, 6.329, 22.718], [10.633, 4.576, 24.533], [1.774, 1.038, 20.835], [1.565, 1.078, 23.009], [9.48, 6.325, 24.105], [9.534, 7.224, 17.4], [6.998, 2.764, 18.987], [6.814, 8.078, 23.001], [7.499, 8.093, 20.727], [3.294, 6.327, 20.409], [4.414, 8.034, 20.351], [1.399, 2.851, 18.985], [2.974, 2.824, 22.527], [0.529, 4.808, 19.199], [5.696, 2.828, 22.714], [8.425, 2.957, 20.404], [10.003, 1.396, 17.412], [0.977, 9.456, 13.936], [1.749, 7.109, 14.386], [5.877, 7.848, 14.562], [7.033, 1.054, 20.89], [9.671, 4.451, 20.902], [0.153, 1.536, 14.403], [0.95, 2.879, 16.057], [4.364, 8.124, 16.676], [4.364, 4.582, 20.657], [4.064, 10.509, 16.27], [6.977, 7.197, 16.574], [4.382, 6.135, 14.613], [6.242, 9.868, 15.517], [5.976, 8.477, 12.449], [10.202, 7.662, 15.337], [2.92, 6.183, 16.454], [0.533, 3.946, 12.176], [2.632, 4.188, 15.282], [1.901, 9.852, 18.789], [4.143, 4.122, 13.454], [7.868, 0.643, 16.558], [5.818, 8.013, 18.42], [5.753, 1.264, 17.155], [9.212, 5.298, 15.331]]}, "run_times": ["melt and quench of 2 cells with the learned potential PET-MAD, 64 runs (168 atoms): 2,776 to 5,001 s each on 4 vCPUs (AMD EPYC, Intel Xeon).", "r²SCAN relaxation, 127 runs (168 atoms): 162 to 802 s each on 16 vCPUs (AMD EPYC, Intel Xeon).", "HSE06 single point, 4 runs (168 atoms): 509 to 933 s each on 16 vCPUs (AMD EPYC, Intel Xeon)."]}